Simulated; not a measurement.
{"formula": "TlFeVSe3", "space_group": "P2_1/m", "property": "magnetic ground state among collinear orders", "method": {"name": "r²SCAN", "program": "dft", "known_error": "On insulators without a U in our tests, it told rightly whether a magnet has a net moment or is an antiferromagnet in 124 of 135, missed measured ordered moments by 0.4 μB on average, and gave an order to 9 of 22 that really have none. Its competing phases and elements may have used any of our builds. Put on one zero, their energies agreed within 0.13 meV per atom in nine of ten, but about one magnetic run in fifty ended in another state."}, "notes": ["The moments are spins alone, and a site's is that within a sphere whose radius is about 0.4 of its atom's shortest bond.", "A label such as Se1 counts that element's sites, in the structure's order.", "The values with spin–orbit coupling rest on a further run, with no atom moved and the spins started along c. All the others leave it out.", "r²SCAN's large moments can open a gap in a chalcogenide or pnictide of Fe, Co or Ni that is really a metal, as FeSe is, though a real gap may also be over twice as wide."], "caution": "Some of these results are doubtful; see the notes after them.", "values": {"magnetic_order": "antiferromagnetic", "kind_of_order_is_decided_in_this_method": true, "net_moment_μB_per_formula_unit": 0.0, "site_moments_μB": {"Fe": [3.17, -3.17], "V": [1.93, -1.93], "Se1": [0.11, -0.11], "Se2": [0.05, -0.05], "Se3": [0.08, -0.08]}, "with_spin_orbit": {"sizes_of_spin_moments_μB": {"Fe": 3.17, "V": 1.93}}, "without_it_on_the_same_k_points": {"sizes_of_spin_moments_μB": {"Fe": 3.17, "V": 1.93}}, "list_of_orders": [{"order": "the ground state's order (spins opposed in all of the Fe–V pairs at 2.81 Å, all of the Fe–Fe pairs at 2.98 Å, none of the V–V pairs at 3.99 Å and all at 7.21 Å)", "energy_meV_per_magnetic_atom": -357}, {"order": "spins opposed in all of the Fe–V pairs at 2.81 Å, all of the Fe–Fe pairs at 2.98 Å, none of the V–V pairs at 3.99 Å and none at 7.21 Å", "energy_meV_per_magnetic_atom": -356}, {"order": "spins opposed in all of the Fe–V pairs at 2.81 Å, all of the Fe–Fe pairs at 2.98 Å, all of the V–V pairs at 3.99 Å and all at 7.21 Å", "energy_meV_per_magnetic_atom": -349}, {"order": "Fe opposed to V (spins opposed in all of the Fe–V pairs at 2.81 Å, none of the Fe–Fe pairs at 2.98 Å, none of the V–V pairs at 3.99 Å and none at 7.21 Å)", "energy_meV_per_magnetic_atom": -271}, {"order": "parallel spins", "energy_meV_per_magnetic_atom": 0}]}, "structure": {"cell": {"a": 8.247, "b": 3.789, "c": 9.855, "beta": 113.6}, "sites": [["Tl", "2e", 0.0184, 0.25, 0.2431], ["Fe", "2e", 0.4627, 0.25, 0.8741], ["V", "2e", 0.5399, 0.25, 0.3378], ["Se", "2e", 0.2365, 0.25, 0.6377], ["Se", "2e", 0.3299, 0.25, 0.0568], ["Se", "2e", 0.657, 0.25, 0.6254]], "relaxed_in": "r²SCAN", "starting_structure": "a calculated one from the Alexandria database"}, "ground_state": {"method": "r²SCAN", "program": "dft", "energy_above_hull_meV_per_atom": 0}, "notes_on_the_results": {"notes": ["By their coarse meshes of k-points, the list's energies can be several meV off.", "Spins are opposed in all of the Fe–V pairs at 2.81 Å and in all of the Fe–Fe pairs at 2.98 Å.", "This is the lowest state found from 31 collinear starts. The list's distances and energies, per Fe or V atom, are from rougher runs with fewer k-points, on one structure close to the final one. With the two compared states relaxed and with the full k-points, this state lies 46 meV per Fe or V atom below the state that parallel spins led to. Some spins of a parallel start turned over by themselves, so there is no relaxed parallel state to compare with. The list leaves out further states, from −128 up. In the list, the states at −271 and 0 are metals.", "The ground state's band edges weren't searched for again with spin–orbit coupling, so its gap with that may be too wide."]}}